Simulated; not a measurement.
{"formula": "CsLaZn2Br8", "space_group": "R-3", "property": "band gap", "method": {"name": "HSE06, without phonons or spin–orbit coupling, but for the values that name the coupling", "program": "dft"}, "notes": ["HSE06's band edges were sought on its k-mesh, at points where the ground state's bands lie at or near their edges, and where its own levels pointed to a narrower gap. So a place that symmetry doesn't fix is usually taken from those bands, and is only rough.", "The change that spin–orbit coupling makes to the gap is from HSE06 made self-consistent with it.", "Coordinates of k are in the reciprocal axes of the conventional cell."], "values": {"band_gap_eV": 4.26, "gap_type": "indirect", "valence_top_at": "near k = (0.31, 0.32, 0.65)", "conduction_bottom_at": "zone-boundary point k = (0, 0.5, 1)", "least_direct_gap_eV": 4.37, "least_direct_gap_at": "zone-boundary point k = (0, 0.5, 1)", "band_gap_with_spin_orbit_eV": 4.16, "valence_top_with_spin_orbit_at": "Γ", "least_direct_gap_with_spin_orbit_eV": 4.33}, "structure": {"cell": {"a": 6.827, "c": 29.457}, "sites": [["Cs", "3a", 0, 0, 0], ["La", "3b", 0, 0, 0.5], ["Zn", "6c", 0, 0, 0.2555], ["Br", "6c", 0, 0, 0.3342], ["Br", "18f", 0.0098, 0.3571, 0.5579]], "relaxed_in": "r²SCAN+rVV10", "starting_structure": "a calculated one from the Alexandria database"}, "ground_state": {"method": "r²SCAN+rVV10", "program": "dft", "energy_above_hull_meV_per_atom": 49, "band_gap_eV": 3.35, "magnetic_order": "none"}, "notes_on_the_results": {"notes": ["At their nearest, the two edges' k-points lie 0.30 Å⁻¹ apart."], "on_the_method": {"known_error": "In our tests on ten ionic halides to which it gave 4 to 6 eV, HSE06 was 1.1 to 2.6 eV narrower than the measured band gap."}}, "run_times": {"this_property": ["HSE06 single point with band energies (12 atoms, 16 k-points, bands at 3 k-points): 31 s on 16 vCPUs (Intel Xeon).", "r²SCAN+SOC single point with band energies (12 atoms, 25 k-points, with a search for the band edges over many further k-points): 20 s on 16 vCPUs (Intel Xeon).", "HSE06+SOC single point with band energies (12 atoms, 16 k-points, bands at 2 k-points): 2.8 min on 16 vCPUs (Intel Xeon).", "r²SCAN single point, 2 runs (12 atoms): 7 s (25 k-points) and 14 s (108 k-points) on 4 vCPUs (Intel Xeon).", "r²SCAN single point with band energies (12 atoms, 25 k-points, bands at 52 k-points): 12 s on 16 vCPUs (Intel Xeon).", "r²SCAN single point with band energies, 2 runs (12 atoms, 25 k-points): 16 s (bands at 19 k-points) and 23 s (bands at 30 k-points) on 4 vCPUs (Intel Xeon).", "Together these used 66 vCPU-minutes."]}}